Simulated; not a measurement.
{"formula": "Ga7AlAs8", "space_group": "F-43m", "property": "a dopant's or impurity's charge states, levels and formation energy", "of": {"defect": "Mn on Ga's site", "site": ["Ga", "4a", 0, 0, 0]}, "series": ["Guests on Ga's site in Ga7AlAs8 (F-43m)", "Mn on Ga's site in different crystals"], "results": {"r²SCAN": {"method": {"name": "r²SCAN supercell at one k-point, searched from several starting structures in PBEsol, corrected for its size, and set against HSE06's band edges, with the energies of the states that are stable or nearly so from a larger supercell of 128 atoms at four k-points", "program": "VASP 6.6.1 for the supercells and the alignment of the band edges, and our DFT code for the host's permittivities, gap in HSE06 and competing phases, with our own scripts for the search, the relaxations and the size correction", "known_error": "As it's run here, against 45 measured levels of 3d metals on a site (19 in Si or Ge), this method was 0.21 eV off on average, or 17% of the gap (101% at worst), and mostly too high, where guessing mid-gap is 24% off. Any that it didn't find in the gap (8) count as at its edge. That missed our pass mark, since it often mistook the change from one guest to another. As it's run here, 30 levels of 3d metals were 0.19 eV from measured ones on average, or 22% of their mean depth, and mostly too high. Any that it didn't find in the gap (1) count as at its edge. The tests of the method as it's run here weren't blind: the calculation, and our rules for which values count, were refined after results on those cases had been seen, though nothing was fitted to them. With earlier builds and no larger supercell, a blind test passed our mark on 28 levels of Ti to Cu, nearly all in tetrahedral semiconductors, whose depths were 0.18 eV from measured ones on average (21% of the mean depth), though both in gaps of over 3.5 eV were 0.8 eV too high. Formation energies were checked only for 8 interstitial 3d metals in Si, and were 0.43 eV (16%) from measured ones on average, and mostly too low.", "formation_energies": "They are VASP's, all shifted by under 0.01 eV, which is our DFT code's difference from it on single points at a charge of −1, each with its own elements. That is because VASP's PAW files here are lighter."}, "values": {"host_band_gap_in_HSE06_eV": 1.48, "stable_charges": [0, -1], "further_charges_may_be_stable": true, "transition_levels": [{"charges": "0/-1", "above_valence_band_eV": 0.29, "below_conduction_band_eV": 1.2}], "formation_energy_with_fermi_level_at_valence_band_top_eV": {"0": 1.07, "-1": 1.36}, "formation_energy_with_fermi_level_in_mid_gap_eV": 0.62, "growth_for_these_energies": {"favours_the_defect": "most", "chemical_potentials_from_elements_at_0_K_eV": {"Mn": -1.03, "Ga": -0.9}, "in_equilibrium_with": ["solid GaAs from the Materials Project", "solid MnAs from the Materials Project"]}, "unpaired_electrons": {"0": 4, "-1": 5}}, "bader_charges": {"method": "Bader's partition of r²SCAN's density in our DFT code, on VASP's structures and spins, in units of e. They are usually much smaller than formal charges.", "by_the_cell's_charge": {"0": {"guest": 0.94, "atom_that_it_replaces": 0.77, "nearest_neighbours": [{"element": "As", "count": 4, "mean_charge": -0.83, "in_the_perfect_crystal": -0.77}]}, "−1": {"guest": 0.94, "atom_that_it_replaces": 0.77, "nearest_neighbours": [{"element": "As", "count": 4, "mean_charge": -0.88, "in_the_perfect_crystal": -0.77}]}}}, "second_code": {"method": "Our DFT code repeated the stable states in r²SCAN as single points on VASP's structures and spins, with its own PAW files and its own energies of the elements. It then searched each for a lower electronic state, with the spin free and the atoms held. The structures, the band edges, any change in a larger supercell and any hydrogen-like estimate are taken from the first calculation, so those aren't checked.", "levels_above_valence_band": {"(0/−1)": {"VASP_eV": 0.29, "dft_eV": 0.29, "difference_as_percent_of_the_gap": 0.1}}, "formation_energy_from_the_elements_in_mid_gap": {"VASP_eV": 0.49, "dft_eV": 0.49, "difference_as_percent": -0.2}, "search_by_charge": {"0": "It found no state more than 0.05 eV lower.", "−1": "It found no state more than 0.05 eV lower."}}}, "HSE06": {"method": {"name": "HSE06 supercell at one k-point, with the atoms relaxed from where r²SCAN left them after a search in PBEsol, and corrected for its size, with r²SCAN's changes of energy in a larger supercell of 128 atoms at four k-points", "program": "Our DFT code, after the semilocal runs in VASP 6.6.1, with our own scripts for the search, the relaxations and the size correction", "known_error": "As it's run here, against 45 measured levels of 3d metals on a site (19 in Si or Ge), this method was 0.18 eV off on average, or 16% of the gap (101% at worst), where guessing mid-gap is 24% off. Any that it didn't find in the gap (7) count as at its edge. That missed our pass mark, since it often mistook the change from one guest to another. As it's run here, 30 levels of 3d metals were 0.18 eV from measured ones on average, or 21% of their mean depth. Any that it didn't find in the gap (5) count as at its edge. The tests of the method as it's run here weren't blind: the calculation, and our rules for which values count, were refined after results on those cases had been seen, though nothing was fitted to them."}, "values": {"host_band_gap_eV": 1.48, "stable_charges": [0, -1], "further_charges_may_be_stable": true, "transition_levels": [{"charges": "0/-1", "above_valence_band_eV": 0.28, "below_conduction_band_eV": 1.2, "doubt": "Its hole may be widely spread, which in so small a cell makes it too deep"}]}}, "DD-RSH-CAM": {"method": {"name": "DD-RSH-CAM supercell at one k-point, with the atoms relaxed from where r²SCAN left them after a search in PBEsol, and corrected for its size, with r²SCAN's changes of energy in a larger supercell of 128 atoms at four k-points", "program": "Our DFT code, after the semilocal runs in VASP 6.6.1, with our own scripts for the search, the relaxations and the size correction", "known_error": "As it's run here, against 42 measured levels of 3d metals on a site (19 in Si or Ge), this method was 0.23 eV off on average, or 19% of the gap (89% at worst), where guessing mid-gap is 24% off. Any that it didn't find in the gap (7) count as at its edge. That missed our pass mark, since it often mistook the change from one guest to another. It gave no value for 3 more. As it's run here, 27 levels of 3d metals were 0.44 eV from measured ones on average, or 51% of their mean depth. We count that as a miss. Any that it didn't find in the gap (7) count as at its edge. It gave no value for 3 more, which may be the harder ones. The tests of the method as it's run here weren't blind: the calculation, and our rules for which values count, were refined after results on those cases had been seen, though nothing was fitted to them."}, "values": {"host_band_gap_eV": 1.71, "stable_charges": [0, -1], "further_charges_may_be_stable": true, "transition_levels": [{"charges": "0/-1", "above_valence_band_eV": 0.29, "below_conduction_band_eV": 1.42, "doubt": "Its hole may be widely spread, which in so small a cell makes it too deep"}]}}}, "agreement": "The functionals r²SCAN, HSE06 and DD-RSH-CAM agree that this defect can turn negative (an acceptor level), and that it is stable at a charge of 0 and −1. A level counts here however deep it is, and needn't dope the crystal. Further charges may be stable in each. The one level that can be compared is (0/−1): r²SCAN, HSE06 and DD-RSH-CAM put it 20%, 19% and 17% of the way up their gaps, and differ by 3% of the gap. These results aren't independent: the hybrids start from r²SCAN's structures and spins, or from each other's, and try no other charge, and r²SCAN takes HSE06's band edges.", "formation_energy_from_the_elements_in_mid_gap": {"about": "The guest comes from its element at 0 K, and any atom that it replaces returns to its own, so no compound limits their chemical potentials. The Fermi level is in the middle of HSE06's gap, and each method has its own lowest charge there. The elements have r²SCAN's structures and magnetic orders in each method, but for weak moments and moves worth under 0.05 eV, and any change that r²SCAN found in a larger supercell is added in each. Unless it's noted otherwise, the r²SCAN and rev-vdW-DF2 values are VASP's, shifted by our DFT code's difference from it on single points in r²SCAN. The HSE06 value comes from the same code and supercells as its levels, with no dispersion forces. The rev-vdW-DF2 value comes from single points in VASP on r²SCAN's structures and spins, at each charge within 0.5 eV of the lowest in r²SCAN. HSE06's and rev-vdW-DF2's formation energies haven't been checked against measurements. HSE06's value rests on elemental Mn, and a hybrid is poorly suited to a magnetic metal.", "r²SCAN": {"program": "VASP, shifted towards our DFT code", "charge": -1, "energy_eV": 0.49}, "HSE06": {"program": "our DFT code", "charge": -1, "energy_eV": 0.04, "by_charge_with_fermi_level_at_valence_band_top_eV": {"0": 0.5, "−1": 0.78}}, "rev-vdW-DF2": {"program": "VASP, shifted towards our DFT code", "charge": -1, "energy_eV": 1.14}, "agreement": {"on_the_sign": "too near zero to tell", "spread_eV": 1.1, "spread_as_percent_of_the_mean_size": 198}}, "explaining_quantities": {"about": "These are for the first supercell, and the charges that came out stable, except those whose energy is only an estimate. Each functional relaxes from the last one's structure, and stops once it's predicted to gain under 8 meV more (16 in r²SCAN, after its first step), so distances may be a few hundredths of an Å off its own minimum, or still the last one's. One k-point can split bonds that should be equal, by as much as 6% for a soft centre in a narrow gap, and so a splitting of that size doesn't show a real distortion. A guest's move off its site may be false too. Orbitals are Kohn–Sham ones at the supercell's one k-point, which misses the band edges, and count from that functional's own valence-band top with no correction for the cell's charge, so they aren't transition levels. The nearest atoms needn't all be bonded.", "host_band_edges_on_r²SCAN's_structure_with_the_mean_potentials_aligned": {"r²SCAN": {"valence_band_top_eV": 0.0, "conduction_band_bottom_eV": 1.06}, "HSE06": {"valence_band_top_eV": -0.17, "conduction_band_bottom_eV": 1.31}}, "host_static_permittivity_in_r²SCAN_principal_values": [13.1, 13.1, 13.1], "r²SCAN": {"moments_and_shares": "within VASP's atomic spheres", "nearest_atoms_of_the_replaced_atom_Å": {"As": [2.45, 2.46, 2.46, 2.46]}, "by_charge": {"0": {"nearest_atoms_Å": {"As": [2.46, 2.46, 2.47, 2.48]}, "guest_off_its_site_Å": 0.04, "largest_move_of_a_host_atom_Å": 0.04, "the_cell's_moment_μB": 4, "moment_on_the_guest_μB": 4.03, "highest_filled_orbital": {"eV": 0.09, "percent_on_the_guest": 17}, "lowest_empty_orbital": {"eV": 0.21, "percent_on_the_guest": 19}}, "-1": {"nearest_atoms_Å": {"As": [2.48, 2.48, 2.48, 2.49]}, "guest_off_its_site_Å": 0.04, "largest_move_of_a_host_atom_Å": 0.04, "the_cell's_moment_μB": 5, "moment_on_the_guest_μB": 4.21, "highest_filled_orbital": {"eV": 0.16, "percent_on_the_guest": 19}, "lowest_empty_orbital": {"eV": 1.63, "percent_on_the_guest": 3}}}}, "HSE06": {"moments_and_shares": "Hirshfeld's and Voronoi's, in our DFT code", "nearest_atoms_of_the_replaced_atom_Å": {"As": [2.45, 2.46, 2.46, 2.46]}, "by_charge": {"0": {"nearest_atoms_Å": {"As": [2.49, 2.49, 2.49, 2.52]}, "guest_off_its_site_Å": 0.04, "largest_move_of_a_host_atom_Å": 0.06, "the_cell's_moment_μB": 4, "moment_on_the_guest_μB": 4.36, "highest_filled_orbital": {"eV": -0.02, "percent_on_the_guest": 7}, "lowest_empty_orbital": {"eV": 0.32, "percent_on_the_guest": 10}}, "-1": {"nearest_atoms_Å": {"As": [2.5, 2.5, 2.5, 2.51]}, "guest_off_its_site_Å": 0.03, "largest_move_of_a_host_atom_Å": 0.06, "the_cell's_moment_μB": 5, "moment_on_the_guest_μB": 4.49, "highest_filled_orbital": {"eV": 0.02, "percent_on_the_guest": 8}, "lowest_empty_orbital": {"eV": 2.05, "percent_on_the_guest": 1}}}}, "DD-RSH-CAM": {"moments_and_shares": "Hirshfeld's and Voronoi's, in our DFT code", "nearest_atoms_of_the_replaced_atom_Å": {"As": [2.46, 2.46, 2.46, 2.46]}, "by_charge": {"0": {"nearest_atoms_Å": {"As": [2.52, 2.52, 2.52, 2.56]}, "guest_off_its_site_Å": 0.04, "largest_move_of_a_host_atom_Å": 0.11, "the_cell's_moment_μB": 4, "moment_on_the_guest_μB": 4.6, "highest_filled_orbital": {"eV": -0.04, "percent_on_the_guest": 5}, "lowest_empty_orbital": {"eV": 0.38, "percent_on_the_guest": 6}}, "-1": {"nearest_atoms_Å": {"As": [2.53, 2.53, 2.53, 2.53]}, "guest_off_its_site_Å": 0.03, "largest_move_of_a_host_atom_Å": 0.08, "the_cell's_moment_μB": 5, "moment_on_the_guest_μB": 4.67, "highest_filled_orbital": {"eV": -0.01, "percent_on_the_guest": 5}, "lowest_empty_orbital": {"eV": 2.17, "percent_on_the_guest": 0}}}}}, "structure": {"host": {"relaxed_in": "r²SCAN", "relaxed_by": "our DFT code", "cell": {"a": 11.34}, "sites": [["Ga", "4a", 0, 0, 0], ["Ga", "24g", 0.0002, 0.25, 0.25], ["Al", "4b", 0.5, 0.5, 0.5], ["As", "16e", 0.3751, 0.3751, 0.3751], ["As", "16e", 0.875, 0.875, 0.875]], "starting_structure": "an ordered model of a disordered alloy, made by putting other elements into a structure from the Materials Project or the Crystallography Open Database and relaxing it with the learned potential PET-OMat"}, "defect_in_r²SCAN": {"supercell_vectors_Å": [[0.0, 11.34, 0.0], [-11.34, 0.0, 0.0], [0.0, 0.0, 11.34]], "the_16_nearest_atoms_from_the_guest_by_charge_Å": {"0": [["As", -1.44, 1.45, 1.38], ["As", 1.45, -1.44, 1.38], ["As", 1.42, 1.42, -1.44], ["As", -1.42, -1.42, -1.45], ["Ga", -2.82, 0.04, 2.81], ["Ga", 0.04, -2.82, 2.81], ["Ga", -2.83, -2.83, -0.02], ["Ga", 0.02, 2.86, 2.8], ["Ga", 2.86, 0.02, 2.8], ["Ga", 0.05, -2.81, -2.86], ["Ga", -2.81, 0.05, -2.86], ["Ga", -2.83, 2.88, -0.02], ["Ga", 2.88, -2.83, -0.02], ["Ga", 2.86, 0.04, -2.86], ["Ga", 0.04, 2.86, -2.86], ["Ga", 2.86, 2.86, -0.05]], "-1": [["As", -1.42, 1.47, 1.41], ["As", -1.41, -1.41, -1.47], ["As", 1.47, -1.42, 1.41], ["As", 1.44, 1.44, -1.44], ["Ga", 0.05, -2.81, 2.81], ["Ga", -2.82, 0.06, 2.81], ["Ga", -2.82, -2.81, -0.06], ["Ga", 2.86, 0.01, 2.82], ["Ga", 0.01, 2.86, 2.82], ["Ga", 2.86, -2.82, -0.01], ["Ga", 0.01, -2.82, -2.86], ["Ga", -2.82, 0.01, -2.86], ["Ga", -2.82, 2.86, -0.01], ["Ga", 2.85, 0.05, -2.86], ["Ga", 0.05, 2.85, -2.86], ["Ga", 2.85, 2.85, -0.05]]}}}, "notes": {"on all the methods": ["Charges from +4 to −2 were calculated, in a supercell of 64 atoms whose images lie 11.3 Å apart. There, at one mean-value k-point, away from Γ, VASP relaxed 109 defect structures with PBEsol, and then, with r²SCAN, the best at each charge that the defect held. A relaxation stops, often at its first step in the second functional, once it is predicted to gain under 4 meV more in the first or 8 meV in the second (16 after its first step), and that gain is counted. One that runs out of steps may have up to 50 meV left. The size correction (after Kumagai and Oba) uses a static permittivity of 13.1. Of the structures in PBEsol, 12 began from random distortions on the reported site, at charges of +1, 0 and −1. Where PBEsol left other forms near the best there, the lowest few were relaxed in r²SCAN too. That stage found no clearly lower state that is counted. Each of two sites of Ga had its own search through the charges. The numbers here are for the site Ga1, on which the defect costs least in r²SCAN, to within 0.05 eV, at a charge of 0.", "The levels on the other site are only for information, and are from r²SCAN's energies in the first supercell, counted from HSE06's valence-band top. On Ga2 it costs 0.02 eV less in mid-gap, and has (0/−1) at 0.24 eV.", "Only the nearest neighbours are listed, so longer bonds may be left out.", "An element's sites are numbered in the order in which the structure lists them.", "Every value leaves out spin–orbit coupling, which in r²SCAN narrows the host's gap by 0.10 eV (10%).", "The host was relaxed with its symmetry kept. On a coarser k-mesh that both codes took, VASP's gap with the supercell's PAW files differs from our DFT code's in HSE06 by −0.015 eV (−1.0%), and in DD-RSH-CAM by −0.066 eV (−3.8%). The conduction-band bottom is set by our DFT code's gap, so depths below it from VASP's cells would change by as much against VASP's own.", "DD-RSH-CAM's share of exact exchange comes from the electronic permittivity in r²SCAN, and wasn't made self-consistent. Fitted to the screening in the random-phase approximation on r²SCAN's bands, its inverse range is 1.20 Å⁻¹.", "The search can still miss a lower structure. In 91 settled defects of a random sample, twelve further random starting structures at each charge that they held lowered the least energy at some Fermi level by over 0.1 eV in 11, in r²SCAN's first supercell. The median of those falls was 0.4 eV (17% of the gap), and the largest 1.9 eV. Counting unstable charges too, 27 of 424 states fell by over 0.1 eV. This record's values include no such further random structures.", "To scale any error here, 0.1 eV is 6.7% of this crystal's gap in HSE06. The tests and other runs of ours that the methods' notes cite mostly used earlier builds of the programs."], "on r²SCAN": ["Aligned by the mean electrostatic potential, HSE06's valence-band top lies 0.17 eV below r²SCAN's, and its conduction-band bottom 0.25 eV above r²SCAN's, whose gap is 1.06 eV with the supercell's settings. Unless it is said below, a deep level stays put while those edges move, so its depth changes by that edge's shift.", "With r²SCAN, VASP also relaxed the states that are stable or nearly so in a larger supercell, of 128 atoms whose images lie 16.0 Å apart, and corrected them likewise. That changed their energies by −0.01 eV at 0 and +0.02 eV at −1. In that cell they and the perfect crystal were last relaxed with four k-points in place of one, which by itself changed their energies by up to 0.01 eV, except that a state with a trapped or a widely spread carrier kept one, and takes that change from a state without it. The results include those changes, while the structures and the relaxation that follows a capture are the first cell's. Any other charge takes the change of the nearest one that was repeated. Counting from the valence-band top, the first cell alone gave (0/−1) at 0.26 eV.", "At a charge of 0 the hole has a wide orbital made of the band's own states, so that hole's energy is counted from the valence-band top, and moves with it from r²SCAN to HSE06.", "At a charge of 0, with four unpaired electrons and 89% of the atoms' spin on one Mn, it has 4 As at 2.47 Å, where Ga had 4 As at 2.46 Å. At a charge of −1, with five unpaired electrons and 94% of the atoms' spin on one Mn, it has 4 As at 2.49 Å, where Ga had 4 As at 2.46 Å.", "These energies put the crystal 2 meV per atom above its competing phases of other formulas, which is within the functional's error, so it is taken as level with them, which narrows the chemical potentials' range or fixes them.", "The following capture's numbers are only for information, and aren't settled, since a carrier has a wide orbital, which so small a cell confines. At a charge of 0 the defect can capture an electron from the conduction-band bottom, which frees 1.20 eV. The atoms then move, by 1.1 amu^½ Å in mass-weighted distance, and give 0.09 eV to phonons, so the emission peaks at 1.11 eV. They relax too little within the cell for the phonons' energy to be told from noise, but by a classical estimate the band is 0.16 eV wide at half its height at 300 K. As it came, that energy is 27 meV, for a Huang–Rhys factor of 3.2, which is only for information. The two states' parabolas cross 3.6 eV up, which is the classical barrier to capture without light. Any error in HSE06's gap passes into these energies.", "Where Mn has a partly filled d or f shell, its levels are less sure, since r²SCAN misplaces such a shell.", "These further numbers aren't settled. A state at a charge of +1 isn't counted, since a carrier is too loosely held for this method to be trusted on its energy. If it is counted, then by r²SCAN's own states, at +4, +2, +1, 0, −1 and −2, (+1/0) lies 0.02 eV above the valence-band top. A carrier in a wide orbital is counted from its band edge there, and moves with it from r²SCAN to HSE06. The energy of so spread a hole depends on the cell. At its one k-point, the perfect crystal's highest filled level lies 0.19 eV below the valence-band top.", "No formation energy is given at a charge of +4 or −2, where the spin that lay lowest in PBEsol had some of its charge in a band, so that the one that was kept may be an excited state.", "With the Fermi level less than 0.12 eV below the conduction-band bottom its energy is below zero, so it would form until it had pushed the Fermi level back.", "The chemical potentials rest on energies at 0 K in r²SCAN, by our DFT code, of the elements, the host and any competing phases, each relaxed within its symmetry and searched for lower magnetic states in small cells. Those phases were picked from lists of known and predicted crystals by earlier calculations and learned potentials' estimates, so one may have been missed. Unmeasured cells that seem to be only the host with a little of the guest weren't counted.", "The formation energy depends only on the difference between the two chemical potentials, and other pairs may give the same."], "on HSE06": ["Our DFT code then relaxed the perfect cell and seven of the defect's structures in HSE06, on the same lattice. The perfect cell's atoms hardly moved. The valence-band top and the gap of 1.48 eV are HSE06's by our DFT code for the crystal's own cell, whose atoms were relaxed likewise, but on a k-mesh and with its symmetry kept. That hardly changed the gap.", "A carrier is widely spread in the hybrid. In so small a cell such a hole's exchange with itself and the size correction tend to make its level too deep, and it may really be shallow.", "At each structure's end our DFT code searched for a lower electronic state, with the net spin free. The atoms were held in that search, so it can miss a state that is lower only once they have moved. At a charge of −2 it found a state 1.61 eV lower, with a net moment of 4.0 μB, which isn't counted, since a carrier is in a band or a wide orbital there, which gains too much by exchange with itself in so small a cell.", "With r²SCAN, VASP also relaxed the states that are stable or nearly so in a larger supercell, of 128 atoms whose images lie 16.0 Å apart, and corrected them likewise. That changed their energies by −0.01 eV at 0 and +0.02 eV at −1. In that cell they and the perfect crystal were last relaxed with four k-points in place of one, which by itself changed their energies by up to 0.01 eV, except that a state with a trapped or a widely spread carrier kept one, and takes that change from a state without it. HSE06 wasn't run in that cell, and its energies at those charges are given the same changes. Any other charge takes the change of the nearest one that was repeated.", "As the Fermi level rises through the gap, the defect's charge goes from 0 to −1. (0/−1) lies 0.28 eV above the valence-band top and 1.20 eV below the conduction-band bottom. No positive state was found to be stable in the gap.", "Counting from the valence-band top, the study from r²SCAN's energies, in the same gap, has (0/−1) at 0.29 eV.", "At a charge of 0, with four unpaired electrons and 88% of the atoms' spin on one Mn, it has 4 As at 2.49 to 2.52 Å, where Ga had 4 As at 2.46 Å. At a charge of −1, with five unpaired electrons and 90% of the atoms' spin on one Mn, it has 4 As at 2.50 Å, where Ga had 4 As at 2.46 Å.", "In HSE06 some of the charge is in a band at a charge of +4, so that state is left out.", "The defect's own relaxation in HSE06 gained 0.02 eV at 0, 0.01 eV at −1 and 0.08 eV at −2. At a charge of 0 a carrier has a wide orbital, which in so small a cell gains up to 0.09 eV too much by exchange with itself, so it may be bound that much less.", "The following capture's numbers are only for information, and aren't settled, since a carrier has a wide orbital, which so small a cell confines. At a charge of 0 the defect can capture an electron from the conduction-band bottom, which frees 1.20 eV. The atoms then move, by 1.2 amu^½ Å in mass-weighted distance, and give 0.07 eV to phonons, so the emission peaks at 1.13 eV. They relax too little within the cell for the phonons' energy to be told from noise, but by a classical estimate the band is 0.15 eV wide at half its height at 300 K. As it came, that energy is 27 meV, for a Huang–Rhys factor of 2.8, which is only for information. The two states' parabolas cross 4.3 eV up, which is the classical barrier to capture without light. Any error in HSE06's gap passes into these energies.", "Where Mn has a partly filled d or f shell, its levels are less sure, since its starting structures and spins come from semilocal functionals, and a hybrid too can misplace such a shell.", "These further numbers aren't settled. A state at a charge of +1 isn't counted, since a carrier is held only weakly or loosely, and a distortion that wasn't calculated might trap it. If it is counted, then by HSE06's own states, at +4, +1, 0, −1 and −2, (+1/0) lies 0.03 eV above the valence-band top. The energy of so spread a hole depends on the cell. At its one k-point, the perfect crystal's highest filled level lies 0.22 eV below the valence-band top, and the hole gains up to 0.09 eV by exchange with itself."], "on DD-RSH-CAM": ["Our DFT code then relaxed the perfect cell and seven of the defect's structures in DD-RSH-CAM, on the same lattice. The perfect cell's atoms moved by up to 0.01 Å, which gained 0.00 eV, and the defect's structures were given the same moves beforehand. The valence-band top and the gap of 1.71 eV are DD-RSH-CAM's by our DFT code for the crystal's own cell, whose atoms were relaxed likewise, but on a k-mesh and with its symmetry kept. That hardly changed the gap. DD-RSH-CAM's share of exact exchange falls from 100% at short range to 9% at long range, which is the inverse of the crystal's electronic permittivity, and is half way between at 0.4 Å.", "A carrier is widely spread in the hybrid. In so small a cell such a hole's exchange with itself and the size correction tend to make its level too deep, and it may really be shallow.", "At each structure's end our DFT code searched for a lower electronic state, with the net spin free. The atoms were held in that search, so it can miss a state that is lower only once they have moved. For the states that count it found none more than 0.03 eV lower.", "With r²SCAN, VASP also relaxed the states that are stable or nearly so in a larger supercell, of 128 atoms whose images lie 16.0 Å apart, and corrected them likewise. That changed their energies by −0.01 eV at 0 and +0.02 eV at −1. In that cell they and the perfect crystal were last relaxed with four k-points in place of one, which by itself changed their energies by up to 0.01 eV, except that a state with a trapped or a widely spread carrier kept one, and takes that change from a state without it. DD-RSH-CAM wasn't run in that cell, and its energies at those charges are given the same changes. Any other charge takes the change of the nearest one that was repeated.", "As the Fermi level rises through the gap, the defect's charge goes from 0 to −1. (0/−1) lies 0.29 eV above the valence-band top and 1.42 eV below the conduction-band bottom. No positive state was found to be stable in the gap.", "Counting from the valence-band top, the study from r²SCAN's energies, in HSE06's gap of 1.5 eV, has (0/−1) at 0.29 eV. That puts (0/−1) 1.20 eV below HSE06's conduction-band bottom.", "At a charge of 0, with four unpaired electrons and 87% of the atoms' spin on one Mn, it has 4 As at 2.52 to 2.56 Å, where Ga had 4 As at 2.46 Å. At a charge of −1, with five unpaired electrons and 93% of the atoms' spin on one Mn, it has 4 As at 2.53 Å, where Ga had 4 As at 2.46 Å.", "In DD-RSH-CAM some of the charge is in a band at a charge of +4 and −2, so those are left out.", "The defect's own relaxation in DD-RSH-CAM gained 0.08 eV at 0 and 0.03 eV at −1. At a charge of 0 a carrier has a wide orbital, which in so small a cell gains up to 0.15 eV too much by exchange with itself, so it may be bound that much less.", "The following capture's numbers are only for information, and aren't settled, since a carrier has a wide orbital, which so small a cell confines. At a charge of 0 the defect can capture an electron from the conduction-band bottom, which frees 1.42 eV. The atoms then move, by 1.1 amu^½ Å in mass-weighted distance, and give 0.07 eV to phonons, so the emission peaks at 1.35 eV. They relax too little within the cell for the phonons' energy to be told from noise, but by a classical estimate the band is 0.14 eV wide at half its height at 300 K. As it came, that energy is 27 meV, for a Huang–Rhys factor of 2.5, which is only for information. The two states' parabolas cross 6.8 eV up, which is the classical barrier to capture without light. Any error in DD-RSH-CAM's gap passes into these energies.", "Where Mn has a partly filled d or f shell, its levels are less sure, since its starting structures and spins come from semilocal functionals, and a hybrid too can misplace such a shell.", "These further numbers aren't settled. A state at a charge of +1 isn't counted, since a carrier is held only weakly or loosely, and a distortion that wasn't calculated might trap it. If it is counted, then by DD-RSH-CAM's own states, at +4, +1, 0, −1 and −2, (+1/0) lies 0.06 eV above the valence-band top. The energy of so spread a hole depends on the cell. At its one k-point, the perfect crystal's highest filled level lies 0.22 eV below the valence-band top, and the hole gains up to 0.15 eV by exchange with itself."]}, "run_times": ["HSE06 single point, with a search for lower states, in our DFT code, 2 runs (64 atoms): 328 to 544 s each on 8 vCPUs (AMD EPYC, Intel Xeon).", "HSE06 relaxation, with a search for lower states, in our DFT code, 8 runs (64 atoms): 191 to 2,668 s each on 8 vCPUs (AMD EPYC, Intel Xeon).", "HSE06 band edges of the host in our DFT code, 2 runs (16 atoms): 33 s each on 16 vCPUs (AMD EPYC).", "HSE06 relaxation of the host's own cell in our DFT code (16 atoms): 37 s on 16 vCPUs (Intel Xeon).", "DD-RSH-CAM single point, with a search for lower states, in our DFT code, 2 runs (64 atoms): 414 to 1,390 s each on 8 vCPUs (AMD EPYC, Intel Xeon).", "DD-RSH-CAM relaxation, with a search for lower states, in our DFT code, 8 runs (64 atoms): 244 to 4,188 s each on 8 vCPUs (AMD EPYC, Intel Xeon).", "DD-RSH-CAM band edges of the host in our DFT code, 2 runs (16 atoms): 34 to 36 s each on 16 vCPUs (AMD EPYC).", "DD-RSH-CAM relaxation of the host's own cell in our DFT code (16 atoms): 61 s on 8 vCPUs (AMD EPYC).", "HSE06 single point of a reference in our DFT code, 2 runs (4 to 29 atoms): 24 to 716 s each on 8 vCPUs (AMD EPYC).", "r²SCAN single point, with a search for lower states, in our DFT code, 3 runs (64 atoms): 211 to 484 s each on 8 vCPUs (Intel Xeon).", "r²SCAN single point of a reference in our DFT code, 2 runs (4 to 29 atoms): 5 to 75 s each on 8 vCPUs (AMD EPYC)."]}